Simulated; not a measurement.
{"formula": "CoRhF6", "space_group": "P-1", "property": "effective masses", "method": {"name": "r²SCAN+U without spin–orbit coupling or phonons, as the bare bands' conductivity masses, averaged over each edge's carriers at 300 K", "program": "The DFT code and BoltzTraP2 26.3.1"}, "notes": ["A carrier's mass is the harmonic mean over directions.", "The distance to the next band is the least at one k-point, among the states within 0.1 eV of the edge.", "The moments are held in their order, which a real crystal may have lost at 300 K. Another order, even of nearly the same energy, can halve or double a heavy mass.", "Values are capped at 50 mₑ. A heavier mass is only rough, and the interpolation's noise can make it far too light.", "These masses can depend strongly on the U, and with the same U two codes differed by a quarter in one of our tests. Real carriers in such a crystal may hop as small polarons, which are left out.", "The remaining notes are on the crystal's structure and ground state.", "r²SCAN+U can choose the wrong magnetic order, or give one to a crystal that really has none.", "With a U, an order of the d orbitals can distort a crystal far more than it really does."], "caution": "Some of these results are doubtful; see the notes after them.", "values": {"electron_mass_mₑ": 5.5, "electron_masses_by_direction_mₑ": {"at 18° from [1−11]": 3.2, "at 21° from [1−1−1]": 4.4, "at 6° from [11−1]": "over 50"}, "electron_density_of_states_mass_mₑ": 8.4, "effective_density_of_conduction_states_at_300_K_per_cm3": 6.1e+20, "distance_to_the_next_conduction_band_of_its_spin_eV": 2.07, "hole_mass_mₑ": 7.9, "hole_masses_by_direction_mₑ": {"at 13° from [11−1]": 4.9, "along [1−1−1]": 9.2, "at 8° from [1−11]": 16}, "hole_density_of_states_mass_mₑ": 10, "effective_density_of_valence_states_at_300_K_per_cm3": 8.5e+20, "distance_to_the_next_valence_band_of_its_spin_eV": 0.01}, "structure": {"cell": {"a": 4.939, "b": 4.99, "c": 5.335, "alpha": 62.79, "beta": 62.55, "gamma": 60.72}, "sites": [["Co", "1a", 0, 0, 0], ["Rh", "1h", 0.5, 0.5, 0.5], ["F", "2i", 0.1134, 0.7377, 0.7444], ["F", "2i", 0.2597, 0.5972, 0.2551], ["F", "2i", 0.3981, 0.1069, 0.7483]], "relaxed_in": "r²SCAN+U (U = 2.3 eV on Co)", "starting_structure": "a calculated one from the Open Quantum Materials Database"}, "ground_state": {"method": "r²SCAN+U", "program": "dft", "energy_above_hull_meV_per_atom": 0, "magnetic_order": "antiferromagnetic", "kind_of_order_is_decided_in_this_method": false}, "notes_on_the_results": {"notes": ["Electrons: 3.21 mₑ at 18° from [1−11], 4.44 at 21° from [1−1−1] and 170 at 6° from [11−1], with a harmonic mean of 5.53. Their density-of-states mass, with all bands and valleys, is 8.40 mₑ. At the edge's own wavevector, the next band of its spin lies 2.24 eV higher. Among the states within 0.1 eV of the edge, that vertical distance falls to about 2.07 eV.", "HSE06 puts a band edge in another valley, so the masses may differ from these.", "The gap of these bands, 0.29 eV, is well under HSE06's, 1.29, but HSE06 can overstate the gaps of such compounds, so either may be the nearer.", "The real crystal may be a metal, without these band edges.", "The magnetic cell is twice as large as the crystal's primitive cell. That folds the bands, so the next band can be the same one, brought from another wavevector.", "The remaining notes are on the crystal's structure and ground state.", "The crystal's relaxation began in space group R-3 with 8 atoms in the primitive cell, and didn't keep that symmetry.", "The crystal has moments on Rh, which has no U, and in our tests on such compounds so narrow a gap in r²SCAN+U was typically a seventh of HSE06's.", "The ground state leaves out spin–orbit coupling, which is strong on Rh, and can change or remove the moments, and with them the order and any gap."], "on_the_method": {"known_error": "We have no test on magnets or on bands as narrow as its electrons' and holes', whose masses depend strongly on the functional and the U, and whose real carriers often hop as small polarons."}}, "run_times": {"this_property": ["r²SCAN+U single point with band energies, 5 runs (16 atoms, 200 k-points, spin-polarised): from 21 s (bands at 1 k-point) to 50 s (bands at 320 k-points) on 16 vCPUs (AMD EPYC), summing to 3.0 min.", "BoltzTraP2, band interpolation and Boltzmann transport (16 atoms, 14 bands, 418 irreducible k-points): 7 s on 4 vCPUs (AMD EPYC).", "Together these used 49 vCPU-minutes."]}}